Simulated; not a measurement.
{"property": "adsorption energy", "adsorbate": "F2", "adsorbate_name": "fluorine", "adsorbate_formula": "F2", "surface": "bare CoSi₂(111), ending in a Si–Co–Si trilayer", "series": ["Adsorption of the halogens on bare CoSi₂(111), ending in a Si–Co–Si trilayer, changing the halogen", "Adsorption of fluorinating gases on bare CoSi₂(111), ending in a Si–Co–Si trilayer, changing the gas", "Adsorption of F2 on bare silicides and aluminides, changing the compound"], "definition": "The energy of the slab with one adsorbate, less those of the relaxed clean slab and the free adsorbate, so that a negative one means binding. It has no zero-point, thermal or spin–orbit term.", "method": "Plane-wave PAW DFT, with a dipole correction and Gaussian smearing of 0.2 eV, extrapolated to none. r²SCAN+rVV10 relaxed the slabs at a cutoff of 570 eV with a shifted 3×3 mesh. rev-vdW-DF2, vdW-DF2 and RPBE each relaxed the lowest structure and its references again, with no search of its own (so a looser form may be lower in it) and with the slab scaled to its own lattice, at 510 eV (570 for vdW-DF2). The free adsorbate is in a box, at Γ with 0.01 eV of smearing. The DFT code's cutoffs are the middle of a smooth edge, and its single points have its search for lower electronic states. The slab's runs have no spin.", "slab": "The slab was cut from the bulk crystal, with 3 Si–Co–Si trilayers. The lowest is held at the bulk's places. Its cell has 54 Si and 27 Co, and one adsorbate on one side, which is 0.91 per nm².", "search": "The learned potential PET-MAD with D3 and another learned potential proposed poses from 208 starts and 24 further moves. DFT took a few steps in 14 trials, and went on to relax 10. The search was for the whole molecule, and didn't look for its reactions, whose products may lie much lower. Starts were put in contact, so a barrier may lie between the gas and a structure here.", "known_errors": "This sort of face wasn't checked against measurements. On others r²SCAN+rVV10 mostly bound small adsorbates too strongly, with mean errors of 23% for atoms, radicals and CO on bare metals, 31% for other molecules there and 41% on bare conducting compounds. Against the RPA on its own structures, on Cu, Ru, Mo and TiN, r²SCAN+rVV10 bound molecules more strongly by 0.42 eV on average (44%, in 38 cases), and atoms and radicals by 0.45 eV (12%, in 17). rev-vdW-DF2 did so by 21% and 13%. In 70 random cases, two searches that were at least as thorough as this one differed by over 0.05 eV in five (by up to 1.2 eV, or about 50%), and in a sixth only one of them found a minimum with the molecule whole. So a lower structure is missed in a few per cent or more. In 25 cases, 1.3 to 2 times the area moved the energy by 0.02 eV on average (1%), and 0.19 at most. On ten metallic faces two more held layers moved CO's and O's energies by 0.06 eV on average (2%), and by 0.13 at most.", "outcome": "No start stayed whole when DFT relaxed it, even one that began with no bond to the surface, so there is no value for the whole adsorbate. The rest is for the lowest product of those starts or of the same at other sites, which needn't be the lowest that there is.", "energy_of_that_product_eV": {"r²SCAN+rVV10": -8.29, "rev-vdW-DF2": -7.67, "vdW-DF2": -7.46, "RPBE": -7.26}, "agreement": "The 4 functionals agree on the sign. They span 1.03 eV, or 12% of r²SCAN+rVV10's value.", "in_r²SCAN+rVV10": {"geometry": {"about": "A bond here is a distance within 0.4 Å of the sum of two covalent radii, or 0.3 Å with H.", "binding": "It is split into 2 × F (bonded to the surface's Si). Within the adsorbate 1 F–F bond opened. Within the slab 3 Co–Si bonds opened and 4 Co–Si bonds formed.", "bonds_to_the_surface": {"adsorbate F to surface Si": {"ang": [1.6, 1.6], "bond_index_ICOBI": [0.64, 0.64]}}, "height_of_its_lowest_F_over_the_outermost_Si_ang": 1.44, "largest_move_in_the_slab_but_for_H_ang": {"Co": 2.57}, "shortest_distance_to_its_periodic_images_ang": 8.48}, "rVV10's_term_within_the_whole_eV": -0.15, "bader_charges_e": {"net_on_the_adsorbate's_atoms": -1.75, "at_its_closest_bonds_before_and_after": {"adsorbate F": [0.0, -0.87], "surface Si": [0.41, 1.12]}}, "dipole_of_the_free_adsorbate_debye": 0.0, "work_function_clean_and_covered_eV": [5.33, 5.46], "other_relaxed_structures": [{"binding": "It is split into 2 × F (bonded to the surface's Si). Within the adsorbate 1 F–F bond opened.", "energy_from_the_same_zero_eV": -8.24}], "structure": {"about": "In Å, from the slab's nearest atom, with z along the outward normal.", "cell_ang": [[11.259, 0.0, 0.0], [-5.629, 9.75, 0.0], [0.0, 0.0, 25.0]], "adsorbate": ["F -0.51 0.37 1.47", "F -3.29 0.38 1.47"], "nearest_atoms_of_the_slab": ["Si 0.00 0.00 0.00", "Si -3.83 -0.01 0.02", "Co 1.82 1.12 -0.70", "Co -5.63 1.12 -0.69", "Co -0.04 -2.11 -0.70", "Co -3.77 -2.11 -0.69", "Si 0.03 2.19 -1.41", "Si -3.85 2.19 -1.41", "Si -1.91 -0.96 -1.39", "Si -1.91 3.75 0.35", "Co -1.91 3.24 -2.14"]}}, "as_the_other_functionals_relaxed_it": {"rev-vdW-DF2": {"lattice_longer_by_percent": 0.8, "bond_from_its_F_to_Si_ang": 1.62}, "vdW-DF2": {"lattice_longer_by_percent": 3.1, "binding": "It is split into 2 × F (bonded to the surface's Si). Within the adsorbate 1 F–F bond opened. Within the slab 3 Co–Si bonds opened and 3 Co–Si bonds formed.", "bond_from_its_F_to_Si_ang": 1.64}, "RPBE": {"lattice_longer_by_percent": 1.6, "bond_from_its_F_to_Si_ang": 1.63}}, "orbital_levels_from_the_vacuum_eV": {"about": "An empty level within 1.2 eV of the vacuum is left out.", "r²SCAN+rVV10": {"free_adsorbate": {"highest_filled": -9.88, "lowest_empty": -5.14}}}, "runs_below": "They are those on the slab with its adsorbate, and any that ran out of memory. The references' had like inputs, and are left out with their warnings. The first steps were stopped after six on purpose, which the DFT code can call a failure.", "run_times": ["relaxations with a learned potential, and not DFT (83 atoms): 9 s on one shared H100.", "search for poses with the learned potential PET-MAD-S 1.6.0 and D3 (83 atoms): 883 s on 16 vCPUs (AMD EPYC).", "r²SCAN+rVV10 first steps from several poses in the DFT code, 4 runs (83 atoms): 650 to 2,582 s each on 8 vCPUs (AMD EPYC, Intel Xeon).", "r²SCAN+rVV10 relaxation, 10 runs (83 atoms): 175 to 1,888 s each on 8 vCPUs (AMD EPYC, Intel Xeon).", "r²SCAN+rVV10 single point, 3 runs (83 atoms): 350 to 1,285 s each on 8 vCPUs (AMD EPYC, Intel Xeon).", "rev-vdW-DF2 relaxation (83 atoms): 129 s on 8 vCPUs (AMD EPYC).", "rev-vdW-DF2 single point (83 atoms): 183 s on 8 vCPUs (Intel Xeon).", "vdW-DF2 relaxation (83 atoms): 651 s on 8 vCPUs (Intel Xeon).", "vdW-DF2 single point (83 atoms): 96 s on 8 vCPUs (AMD EPYC).", "RPBE relaxation (83 atoms): 530 s on 8 vCPUs (Intel Xeon).", "RPBE single point (83 atoms): 60 s on 8 vCPUs (AMD EPYC)."]}